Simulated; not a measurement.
{"formula": "Rb2NpF6", "space_group": "Cmcm", "property": "relaxed structure and formation energy", "method": {"name": "r²SCAN", "program": "dft", "known_error": "On compounds of Pa to Cm in our tests, with or without rVV10, it missed over 50 measured formation enthalpies by 0.07 to 0.08 eV per atom and 147 volumes by 2.2% on average."}, "notes": ["A learned potential took the relaxation's first steps, and DFT finished it. No distortion of lower symmetry was looked for, except any that an order of spins or orbitals brings, so the crystal may be unstable against one.", "The values with spin–orbit coupling rest on a further run, with no atom moved and the spins started along c. All the others leave it out. With Pa to Cm we haven't tested the coupling's effect on the formation energy against measurement, and it can differ much between functionals and between programs.", "The hull is built from a list of measured and predicted phases of these elements, in the same method. Most of those were relaxed by a learned potential and then loosely by DFT, which in a few left the potential's cell as it was.", "In our tests the cohesive energies of Th to Cm missed by up to 1 eV per atom.", "A label such as F1 counts that element's sites, in the structure's order.", "The formation energy is relative to bcc Rb, α-Np and F₂ molecules.", "A partly filled 5f shell has several states in r²SCAN, and a calculation can end in one that is up to 0.1 eV per atom above the lowest, with another gap and another ranking of the magnetic orders.", "The moments on neptunium are the spins alone, without the orbital moment, which opposes the spin and is usually as large or larger. The real moments on neptunium, and their order, may be quite different, or they may vanish.", "Neptunium has no stable isotope, so this crystal is radioactive.", "With spin–orbit coupling a gap in r²SCAN is usually too narrow, so it needn't be nearer the real one than the gap without.", "r²SCAN can choose the wrong magnetic order, or give one to a crystal that really has none."], "structure": {"cell": {"a": 6.933, "b": 12.026, "c": 7.535}, "sites": [["Rb", "8f", 0, 0.1577, 0.0004], ["Np", "4c", 0, 0.4542, 0.25], ["F", "8f", 0, 0.3973, 0.5467], ["F", "8g", 0.1918, 0.3034, 0.25], ["F", "8g", 0.2016, 0.0129, 0.25]], "relaxed_in": "r²SCAN", "before_relaxation": {"source": "a guess, made by putting other elements into another crystal's structure, and relaxing or resizing it with learned potentials", "space_group": "Cmcm", "cell": {"a": 6.9, "b": 12.055, "c": 7.457}, "sites": [["Rb", "8f", 0, 0.1563, 0.0007], ["Np", "4c", 0, 0.4504, 0.25], ["F", "8f", 0, 0.398, 0.5461], ["F", "8g", 0.1941, 0.3017, 0.25], ["F", "8g", 0.2018, 0.0134, 0.25]]}}, "values": {"formation_energy_eV_per_atom": -3.629, "energy_above_hull_meV_per_atom": 0, "cohesive_energy_eV_per_atom": 4.87, "band_gap_eV": 1.61, "gap_is_direct": true, "least_direct_gap_eV": 1.61, "density_g_per_cm3": 5.52, "volume_Å3_per_atom": 17.45, "magnetic_order": "antiferromagnetic", "kind_of_order_is_decided_in_this_method": true, "net_moment_μB_per_formula_unit": 0.0, "formation_energy_with_spin_orbit_eV_per_atom": -3.628, "band_gap_with_spin_orbit_eV": 1.36, "dimensions_of_bonding": 3, "is_polar": false, "nearest_neighbours_Å": {"Np–F": 2.19, "Rb–F": 2.89}, "neighbours": {"Rb": "9 F at 2.89 to 3.12 Å [2 more F at 3.55 Å]", "Np": "8 F at 2.19 to 2.35 Å [NpF₈ triangular dodecahedron]", "F1": "2 Np at 2.34 and 2.35 Å (114° apart) and 1 Rb at 2.90 Å", "F2": "1 Np at 2.25 Å and 4 Rb at 2.89 Å", "F3": "1 Np at 2.19 Å and 4 Rb (2 at 2.92 and 2 at 3.12 Å)"}, "shortest_distances_of_other_pairs_Å": {"Rb–Rb": 3.76, "Np–Np": 3.92}, "lowest_mixture_of_other_formulas": null, "energy_above_that_mixture_meV_per_atom": null}, "notes_on_the_results": {"notes": ["Through its 8 F, Np shares edges with 2 Np. That count leaves out Rb.", "Another structure of this formula, one built by analogy with a form of Rb₂ThF₆, in space group P-62m, is level with the crystal, and its volume is about 5% smaller.", "The relaxed crystal is itself among the listed phases, one built by analogy with a form of Rb₂UF₆.", "The band gap is direct, at the zone-boundary point k = (0.5, 0.5, 0). r²SCAN puts the filled 5f levels of neptunium too high and the empty ones too low, so the real gap may be much wider than r²SCAN's, as it was by 1.5 to 2 eV in our tests of three dioxides. Here k is in the reciprocal axes of the conventional cell.", "A run with spin–orbit coupling can settle in several states, so it was started both afresh and from the saved density of a run without the coupling. The start from the density gives the values with the coupling, since it ended 37 meV per Np atom below the fresh start, which had a gap of 1.42 eV. These starts can't rule out a still lower state. Each run that read the density was on the DFT code, and its time includes a repeat of the run that saved it."]}, "run_times": {"relaxation_and_ground_state": ["The learned potential PET-OMat, first guess at the structure, which DFT may not use (18 atoms): 9 s on 4 vCPUs (Intel Xeon).", "r²SCAN single point, 6 runs (18 atoms): from 14 s (36 k-points, light settings) to 46 s (48 k-points, spin-polarised, light settings) on 4 vCPUs (Intel Xeon), summing to 3.8 min.", "r²SCAN single point, 9 runs (spin-polarised): from 24 s to 49 s (both of those: 18 atoms, 135 k-points) on 16 vCPUs (Intel Xeon), summing to 5.1 min.", "r²SCAN relaxation (18 atoms, 36 k-points, spin-polarised, 9 steps): 3.9 min on 16 vCPUs (Intel Xeon).", "r²SCAN single point with band energies, 2 runs (18 atoms, 135 k-points, spin-polarised): 67 s (bands at 57 k-points) and 85 s (bands at 28 k-points) on 16 vCPUs (Intel Xeon).", "r²SCAN single point with band energies (18 atoms, 3×3×3 k-mesh, bands at 11 k-points, spin-polarised): 80 s on 4 vCPUs (Intel Xeon).", "r²SCAN+SOC single point with band energies, 2 runs (18 atoms, 3×3×3 k-mesh): 97 s (bands at 11 k-points) and 9.6 min (with a search for the band edges over many further k-points) on 16 vCPUs (Intel Xeon).", "r²SCAN+SOC single point with band energies, 2 runs (18 atoms, 3×3×3 k-mesh): 6.3 min (bands at 11 k-points) and 46 min (with a search for the band edges over many further k-points) on 4 vCPUs (Intel Xeon).", "Together these used 9.9 vCPU-hours."]}}